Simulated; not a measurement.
{"series": "α-In₂Se₃ (fourfold side up) on α-In₂Se₃ (fourfold side down), antiparallel", "what_changes": "the vertical pressure", "about": "These values are gathered from the members' own records, and the series may have further members that aren't given here. A pair of members is compared in the methods that have both. The methods disagree on it if two put it in opposite orders, each by more than any stated margin, and it's otherwise too close to tell if one is within that margin. Signs are counted likewise. A percentage is null where the mean size is within the margin. Agreement between methods doesn't show that they're right.", "quantities": [{"quantity": "the size of the change in the potential's step between the two hollow stackings, in mV"}, {"quantity": "the barrier to sliding out of the lower hollow, in meV per cell"}, {"quantity": "the spacing in the lower hollow, in Å", "methods_and_checks": ["Plane-wave PAW DFT in VASP, for free-standing layers with static nuclei, each in its method's own structure. Any values in HSE06 or the RPA are instead single points on the r²SCAN+rVV10 structures. Each layer's type of structure is assumed, and it may never have been made in that form. r²SCAN+rVV10's steps are 10% off measured ones in bilayers and 20% in thicker stacks, for BN and dichalcogenides. It puts MoS₂'s above those of WS₂, MoSe₂ and WSe₂, where the one study of all four puts it lowest. Barriers, binding energies and gaps weren't checked against measurements, and the one wall's width that was is 51% too large. "], "members": [{"member": "0 GPa", "note": "Its own record lists a doubt.", "r²SCAN+rVV10": 3.073}, {"member": "0.5 GPa", "note": "Its own record lists a doubt.", "r²SCAN+rVV10": 2.976}, {"member": "1 GPa", "note": "Its own record lists a doubt.", "r²SCAN+rVV10": 2.898}, {"member": "2 GPa", "note": "Its own record lists a doubt.", "r²SCAN+rVV10": 2.776}, {"member": "4 GPa", "note": "Its own record lists a doubt.", "r²SCAN+rVV10": 2.608}, {"member": "8 GPa", "note": "In rev-vdW-DF2, rev-vdW-DF2 with spin–orbit coupling, optB86b-vdW and LDA a gap is under 0.15 eV, or closed. So small a gap is rough, since the k-mesh and the smearing can move it by a few hundredths of an eV or more. Its own record lists a doubt."}]}, {"quantity": "the gap in the hollow that is lower in r²SCAN+rVV10, in eV", "methods_and_checks": ["Plane-wave PAW DFT in VASP, for free-standing layers with static nuclei, each in its method's own structure. Any values in HSE06 or the RPA are instead single points on the r²SCAN+rVV10 structures. Each layer's type of structure is assumed, and it may never have been made in that form. r²SCAN+rVV10's steps are 10% off measured ones in bilayers and 20% in thicker stacks, for BN and dichalcogenides. It puts MoS₂'s above those of WS₂, MoSe₂ and WSe₂, where the one study of all four puts it lowest. Barriers, binding energies and gaps weren't checked against measurements, and the one wall's width that was is 51% too large. "], "members": [{"member": "0 GPa", "note": "Its own record lists a doubt.", "r²SCAN+rVV10": 1.02, "HSE06": 1.369}, {"member": "0.5 GPa", "note": "Its own record lists a doubt.", "r²SCAN+rVV10": 1.013, "HSE06": 1.358}, {"member": "1 GPa", "note": "Its own record lists a doubt.", "r²SCAN+rVV10": 0.964, "HSE06": 1.321}, {"member": "2 GPa", "note": "Its own record lists a doubt.", "r²SCAN+rVV10": 0.875, "HSE06": 1.225}, {"member": "4 GPa", "note": "Its own record lists a doubt.", "r²SCAN+rVV10": 0.731, "HSE06": 1.069}, {"member": "8 GPa", "note": "In rev-vdW-DF2, rev-vdW-DF2 with spin–orbit coupling, optB86b-vdW and LDA a gap is under 0.15 eV, or closed. So small a gap is rough, since the k-mesh and the smearing can move it by a few hundredths of an eV or more. Its own record lists a doubt."}]}, {"quantity": "a lone shear wall's width in the continuum model, in nm", "methods_and_checks": ["Plane-wave PAW DFT in VASP, for free-standing layers with static nuclei, each in its method's own structure. Any values in HSE06 or the RPA are instead single points on the r²SCAN+rVV10 structures. Each layer's type of structure is assumed, and it may never have been made in that form. r²SCAN+rVV10's steps are 10% off measured ones in bilayers and 20% in thicker stacks, for BN and dichalcogenides. It puts MoS₂'s above those of WS₂, MoSe₂ and WSe₂, where the one study of all four puts it lowest. Barriers, binding energies and gaps weren't checked against measurements, and the one wall's width that was is 51% too large. "], "members": [{"member": "0 GPa", "note": "Its own record lists a doubt.", "r²SCAN+rVV10": 3.51}, {"member": "0.5 GPa", "note": "Its own record lists a doubt.", "r²SCAN+rVV10": 3.11}, {"member": "1 GPa", "note": "Its own record lists a doubt.", "r²SCAN+rVV10": 2.83}]}]}